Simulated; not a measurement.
{"formula": "MgV2O6", "space_group": "C2/m", "property": "Bader charges", "method": {"name": "r²SCAN, with Bader's analysis of the density", "program": "our DFT code", "known_error": "In our tests on over 100 crystals, our DFT code's and VASP's mean charges of an element differed by 0.01 e in the median, and by about 0.3 e at most, in perchlorates, where our DFT code's match a calculation with all the electrons."}, "notes": ["Sites are numbered by element in the order of the structure's list, and are given only where an element's atoms differ by 0.05 e or more.", "A Bader charge is not an oxidation state: in a salt it's usually smaller, and in an alloy it also counts how the atoms share the space.", "Our own script averages the atoms' charges, and gives any maximum of the density on a bond between two like atoms of a non-metal or metalloid to those atoms.", "The remaining notes are on the crystal's structure and ground state.", "A real form can lie above another if it is made at high pressure or temperature. DFT can also misrank two forms, as r²SCAN puts rutile above anatase, and hcp Co above bcc.", "In our tests on thirteen oxides of pentavalent V, the gap in r²SCAN was from 13% narrower than the measured one to 30% wider, and more often wider."], "caution": "The crystal's structure or ground state is in some doubt; see the notes after the results.", "values": {"mean_charges_e": {"Mg": 1.78, "V": 2.32, "O": -1.07}, "charges_of_unlike_sites_e": {"O1": -1.02, "O2": -1.1, "O3": -1.09}, "mean_basin_volumes_Å3": {"Mg": 5.0, "V": 6.7, "O": 13.8}}, "structure": {"cell": {"a": 9.326, "b": 3.44, "c": 6.784, "beta": 111.57}, "sites": [["Mg", "2a", 0, 0, 0], ["V", "4i", 0.1952, 0, 0.6596], ["O", "4i", 0.0417, 0, 0.7267], ["O", "4i", 0.3085, 0, 0.4364], ["O", "4i", 0.3489, 0, 0.8854]], "relaxed_in": "r²SCAN", "starting_structure": "a measured one from the Crystallography Open Database"}, "ground_state": {"method": "r²SCAN", "program": "our DFT code", "energy_above_hull_meV_per_atom": 13, "magnetic_order": "none"}, "notes_on_the_results": {"notes": ["The remaining notes are on the crystal's structure and ground state.", "The crystal lies 13 meV per atom above another structure of this formula, one built by analogy with a form of NiV₂O₆, in space group C2/c."]}, "run_times": {"this_property": ["Our DFT code, r²SCAN single point with Bader charges (9 atoms, 450 k-points): 17 s on 4 vCPUs (Intel Xeon)."]}}